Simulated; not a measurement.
{"formula": "Sr2InGa2", "space_group": "P4/mbm", "property": "optical response and colour of a metal", "method": {"name": "r²SCAN", "program": "dft", "known_error": "In our tests on 21 metals, its reflectance near 633 nm missed the measured one by 4 percentage points in the median, but by 19 to 28 in copper, TiN and AuAl₂, and in an earlier test by 38 in VN."}, "notes": ["The spectrum is that of independent particles, without local fields or spin–orbit coupling. The free electrons' damping isn't calculated, but taken as 0.1 eV. The transitions between bands are smeared by 0.1 eV, and their lifetimes, which would smooth peaks and dips, are left out.", "A reflectance is a flat surface's at normal incidence, and the colour is that of its mirror reflection in daylight. They and ε are means over polarisations. The film is free-standing and has that mean ε, and the sunlight is AM1.5G. The sphere is far smaller than the wavelength, and a value for a range is a mean over photon energy.", "The lowest plasmon is taken as the first energy at which ε₁ rises through zero with an ε₂ under 2, or under 5 if that zero is sharp. The strongest peak of energy loss can lie far higher. Over 8 eV ε₁ often grazes zero, so the plasmon can be many eV wide, and another zero could have counted. Its energy hasn't been tested against measurement."], "values": {"unscreened_plasma_energy_of_free_electrons_eV": 3.97, "least_unscreened_plasma_energy_over_polarisations_eV": 2.09, "polarisation_of_plasmon_and_onset": "across c", "lowest_plasmon_eV": 11.03, "interband_onset_eV": null, "reflectance_percent": {"450 nm": 51, "550 nm": 56, "633 nm": 56, "650 nm": 57}, "permittivity_at_633_nm": {"ε1": -4.9, "ε2": 14}, "interband_ε2": {"0.5 eV": 45, "0.75 eV": 20, "1 eV": 25, "1.25 eV": 25, "1.5 eV": 22, "2 eV": 14, "3 eV": 6.9, "5 eV": 4.7}, "plasmonic_quality_−ε1/ε2_at_633_nm": 0.34, "colour_CIELAB": {"L*": 79, "a*": -1, "b*": 5, "C*": 5}, "sunlight_absorbed_by_an_opaque_piece_percent": 41, "daylight_through_a_10_nm_film_percent": 31, "width_of_hyperbolic_range_eV": 0.19, "absorption_of_a_small_sphere_in_water_um2_per_um3": {"400 to 700 nm": 20, "700 to 1350 nm": 5.5}, "mean_interband_ε2_from_800_to_2500_nm": 25}, "structure": {"cell": {"a": 7.516, "c": 5.001}, "sites": [["Sr", "4g", 0.1818, 0.6818, 0], ["In", "2b", 0, 0, 0.5], ["Ga", "4h", 0.3799, 0.8799, 0.5]], "relaxed_in": "r²SCAN", "starting_structure": "a calculated one from the Alexandria database"}, "ground_state": {"method": "r²SCAN", "program": "dft", "energy_above_hull_meV_per_atom": 138, "magnetic_order": "none"}, "notes_on_the_results": {"notes": ["The free electrons' plasma energy is 3.97 eV (4.6 across c and 2.1 along c). The plasmon is given for light polarised across c, where the crystal conducts best. With the transitions between bands, the lowest plasmon lies at 11.03 eV, where that polarisation's ε₁ rises through zero and ε₂, with the free electrons' part, is 0.30.", "Up to 8 eV, the mean ε₂ of the transitions between bands has a local peak of 27 at 1.2 eV. For light polarised across c, the ε₂ of the transitions between bands is already over 1 at 0.3 eV, the lowest energy that is looked at, so no onset is given. A clear window, in which it stays under 1 just above the plasmon, is looked for only where the plasmon lies under 5 eV.", "At 633 nm, by axis, ε is −7.4 + 16i across c and 0.19 + 12i along c. Depending on the polarisation, it reflects 61% across c and 45% along c, a contrast of 16 points.", "The absorption of a small sphere of it in water has no strong, clear peak between 0.5 and 5 eV, but rises to 116 μm² per μm³ by 5 eV. The sphere's plasmon needs ε₁ near −3.5 and a small ε₂.", "From 3.10 eV to 3.29 eV the crystal is hyperbolic: ε₁ is negative for one polarisation and positive for another, and in both larger in size than ε₂. The loss matters least at 3.20 eV, where ε is −6.9 + 6.5i across c and 6.5 + 5.3i along c. Its lower end is set by the negative ε₁, and just beyond it ε is −7.6 + 7.6i across c. Its upper end is set by the negative ε₁, and just beyond it ε is −6.0 + 6.0i across c."]}, "run_times": {"this_property": ["r²SCAN single point with independent-particle optics (10 atoms, 192 k-points, 96-point k-mesh for the optics, 158 bands, k·p interpolation between the k-points): 3.0 min on 4 vCPUs (Intel Xeon)."]}}